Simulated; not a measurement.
{"material": "In(101) on N-ended Ta₂N(11−21) (ε-Fe₂N structure)", "family": "metal films on conducting carbides and nitrides", "design": {"metal": "In(101)", "substrate": "Ta2N(11-21):N"}, "interface": "In(101) on N-ended Ta₂N(11−21) (ε-Fe₂N structure)", "metal_structure": "body-centred tetragonal", "model": "A clean film on a clean face, at 0 K. It is strained to a common cell with at least six of its atoms to a layer, and never to a smaller one or a multiple of that, even where the two lattices match, so it usually meets the face at many different sites. The work of adhesion is the work to part them, or twice the metal's surface energy if that is less. The contact angle follows from it by the Young–Dupré equation.", "method": "r²SCAN+rVV10 with PAW at 450 eV, in the DFT code. The learned potential PET-MAD searched for the face's reconstruction and the film's placing, and DFT relaxed the lowest that it found, with the ceramic's lower half held and the film's outer layers rigid. There is no dipole correction. Each material's crystal and surface energy, and an insulator's band edges, were calculated once beforehand, and aren't among this design's timed runs.", "check_against_measurements": {"summary": "The work of adhesion was compared with published wetting, mostly read at second hand (Samsonov 1980, Xiao 1996, Nicholas 1998, Frage 2002, and others). Nearly all is of liquid drops, whose works were divided by 0.78, the median ratio of the liquids' measured tensions to the calculated surface energies. Only six pairs on these crystals were scored, too few for a verdict. Changes between Ag, Cu, Co and Ni on TiN were 0.89 J/m² off, against 1.68 for predicting none. The one change of substrate was 2.7 J/m² off, against a single doubtful angle for Co on ZrN, so the least change is supported only for a change of metal. On TiN and TiC, Ag, Cu, Co and Sn came out 0.5 to 1.2 J/m² too high. Pairs that reacted in the laboratory or were disputed were left out, though some are allowed here, such as Co on TiC. The angle was not scored, and the height is unchecked. Those six are all on the rock salt structure. Two that were found later, Cu on Mo₂C and Ag on Ti₂SnC, were missed by 0.1 and 0.2 J/m². The second was calculated to wet fully, so its value is just twice silver's surface energy. The other structures are unchecked, as are films of Sb, Bi and compounds.", "properties": {"work of adhesion": {"bar": "missed, with an error in a change of 1.30 J/m² where at most 0.45 was allowed, on 4 independent changes where 8 were needed", "least_change_taken_as_resolved": "1.5 J/m²"}}}, "warnings": ["This face's ending names its highest atoms, or an ionic crystal's highest cation, which needn't make up its whole outer plane."], "caution": "Some of these results are doubtful; see the notes after them.", "work_of_adhesion_J_per_m2": 1.03, "work_to_part_J_per_m2": 1.23, "work_to_part_before_sides_relax_J_per_m2": 1.51, "work_to_part_by_PET_MAD_J_per_m2": 0.82, "given_back_as_sides_relax_J_per_m2": {"film": 0.11, "ceramic": 0.17}, "contact_angle_degrees": 0, "metal_surface_energy_J_per_m2": 0.52, "ceramic_surface_energy_mean_of_both_faces_J_per_m2": 2.89, "first_layer_above_highest_ceramic_atom_angstrom": 1.84, "first_layer_to_nearest_ceramic_atom": {"In–Ta": {"least_angstrom": 2.96, "mean_angstrom": 3.13, "film_atoms": 11, "film_atoms_near_the_least": 10, "near_means_within_angstrom": 0.35}, "In–N": {"least_angstrom": 2.31, "mean_angstrom": 2.87, "film_atoms": 11, "film_atoms_near_the_least": 4, "near_means_within_angstrom": 0.35}}, "in_the_top_angstrom_of_a_cell_of_the_bare_face": "4 N and 3 Ta", "area_angstrom2": 102.1, "film_principal_strains": [0.0379, -0.0584], "angle_as_laid_between_film_shortest_in_plane_bond_and_face_shortest_repeat_degrees": 24.0, "k_mesh": [3, 2, 1], "crystals": ["Ta₂N is indexed in P-31m, with a = 5.279 Å, c = 4.921 Å, as DFT relaxed it. It started from the Materials Project's entry mp-1079438, which PET-MAD relaxed first."], "structure_relaxed_by_PET_MAD": {"cell_angstrom": [[-5.792, 7.075, 0.0], [-8.641, -7.075, 0.0], [0.0, 0.0, 29.357]], "elements": ["Ta", "Ta", "Ta", "Ta", "Ta", "Ta", "N", "N", "Ta", "Ta", "Ta", "Ta", "Ta", "Ta", "N", "N", "N", "N", "Ta", "Ta", "Ta", "Ta", "Ta", "Ta", "N", "N", "Ta", "Ta", "Ta", "Ta", "Ta", "Ta", "N", "N", "N", "N", "Ta", "Ta", "Ta", "Ta", "Ta", "Ta", "N", "N", "Ta", "Ta", "Ta", "Ta", "Ta", "Ta", "N", "N", "N", "N", "Ta", "Ta", "Ta", "Ta", "Ta", "Ta", "N", "N", "Ta", "Ta", "Ta", "Ta", "Ta", "Ta", "N", "N", "N", "N", "In", "In", "In", "In", "In", "In", "In", "In", "In", "In", "In", "In", "In", "In", "In", "In", "In", "In", "In", "In", "In", "In", "In", "In", "In", "In", "In", "In", "In", "In", "In", "In", "In", "In", "In", "In", "In", "In", "In", "In", "In", "In", "In", "In"], "positions_angstrom": [[-10.752, -2.985, 5.674], [-9.327, 4.09, 5.674], [-12.839, -0.51, 5.656], [-5.622, -0.51, 5.656], [-8.921, -5.29, 5.663], [-7.496, 1.785, 5.663], [-5.354, 1.575, 5.519], [-6.779, -5.5, 5.519], [-5.172, 3.654, 5.948], [-6.596, -3.421, 5.948], [-3.223, 1.327, 5.938], [-10.44, 1.327, 5.938], [-8.438, -1.02, 5.875], [-7.014, 6.055, 5.875], [-8.677, -3.132, 5.5], [-7.253, 3.943, 5.5], [-12.303, -2.165, 6.831], [-5.086, -2.165, 6.831], [-5.487, 1.43, 7.822], [-6.912, -5.645, 7.822], [-8.816, -3.296, 7.852], [-7.391, 3.779, 7.852], [-10.763, -0.922, 7.803], [-3.546, -0.922, 7.803], [-8.65, -1.154, 7.96], [-1.434, -1.154, 7.96], [-1.248, 0.986, 8.215], [-8.465, 0.986, 8.215], [-5.119, 5.686, 8.199], [-6.543, -1.389, 8.199], [-3.157, 3.332, 8.212], [-4.582, -3.743, 8.212], [-12.25, -0.181, 9.187], [-5.033, -0.181, 9.187], [-8.388, -4.898, 9.187], [-6.963, 2.177, 9.187], [-8.798, -1.297, 10.152], [-1.571, -1.283, 10.148], [-3.562, 1.083, 10.171], [-10.781, 1.076, 10.171], [-5.509, 3.399, 10.184], [-6.924, -3.685, 10.181], [-3.377, 3.184, 10.386], [-4.803, -3.901, 10.39], [-11.773, -1.794, 10.521], [-4.557, -1.803, 10.502], [-9.877, -4.181, 10.607], [-8.464, 2.866, 10.602], [-6.531, 0.543, 10.517], [-13.761, 0.535, 10.521], [-8.179, -2.81, 13.661], [-6.805, 4.21, 13.686], [-10.246, -0.504, 11.498], [-3.026, -0.509, 11.496], [-3.558, 2.975, 12.536], [-10.773, 2.96, 12.558], [-5.496, 5.353, 12.66], [-6.901, -1.736, 12.535], [-1.532, 0.644, 12.55], [-8.718, 0.64, 12.512], [-6.612, 0.36, 12.676], [-13.845, 0.391, 12.656], [-6.385, 2.482, 12.79], [-7.818, -4.584, 12.771], [-4.538, 0.108, 12.888], [-11.78, 0.113, 12.88], [-9.888, -2.184, 12.819], [-8.474, 4.828, 12.746], [-3.104, 1.368, 13.645], [-10.279, 1.336, 13.611], [-12.058, -2.003, 12.724], [-4.842, -2.003, 12.726], [-16.857, 4.054, 15.675], [-12.145, 2.274, 15.424], [-15.965, 6.961, 15.502], [-19.157, 2.325, 15.338], [-15.117, 1.745, 15.34], [-13.185, -0.872, 15.645], [-22.059, 1.526, 15.465], [-19.591, -0.61, 15.823], [-16.233, -1.002, 15.248], [-13.615, 5.198, 15.763], [-18.23, -3.281, 15.47], [-13.37, 3.598, 18.345], [-10.633, 1.583, 18.182], [-13.408, 6.958, 18.536], [-16.162, 2.246, 18.261], [-13.48, 0.369, 18.431], [-16.328, 5.447, 18.493], [-19.036, 1.082, 18.374], [-16.32, -0.944, 18.296], [-19.318, 4.193, 18.338], [-19.173, -2.22, 18.456], [-16.442, -4.089, 18.208], [-14.604, 5.53, 21.158], [-11.713, 3.601, 21.158], [-14.613, 8.746, 21.158], [-17.488, 4.244, 21.158], [-14.596, 2.315, 21.158], [-11.704, 0.385, 21.158], [-20.371, 2.958, 21.158], [-17.479, 1.028, 21.158], [-14.587, -0.901, 21.158], [-20.362, -0.258, 21.158], [-17.471, -2.188, 21.158], [-15.469, 3.863, 23.857], [-12.577, 1.934, 23.857], [-15.477, 7.079, 23.857], [-18.352, 2.577, 23.857], [-15.46, 0.647, 23.857], [-18.361, 5.792, 23.857], [-21.235, 1.29, 23.857], [-18.344, -0.639, 23.857], [-15.452, -2.568, 23.857], [-12.586, 5.149, 23.857], [-18.335, -3.855, 23.857]]}, "structure_relaxed_by_DFT": {"cell_angstrom": [[-5.792, 7.075, 0.0], [-8.641, -7.075, 0.0], [0.0, 0.0, 29.357]], "elements": ["Ta", "Ta", "Ta", "Ta", "Ta", "Ta", "N", "N", "Ta", "Ta", "Ta", "Ta", "Ta", "Ta", "N", "N", "N", "N", "Ta", "Ta", "Ta", "Ta", "Ta", "Ta", "N", "N", "Ta", "Ta", "Ta", "Ta", "Ta", "Ta", "N", "N", "N", "N", "Ta", "Ta", "Ta", "Ta", "Ta", "Ta", "N", "N", "Ta", "Ta", "Ta", "Ta", "Ta", "Ta", "N", "N", "N", "N", "Ta", "Ta", "Ta", "Ta", "Ta", "Ta", "N", "N", "Ta", "Ta", "Ta", "Ta", "Ta", "Ta", "N", "N", "N", "N", "In", "In", "In", "In", "In", "In", "In", "In", "In", "In", "In", "In", "In", "In", "In", "In", "In", "In", "In", "In", "In", "In", "In", "In", "In", "In", "In", "In", "In", "In", "In", "In", "In", "In", "In", "In", "In", "In", "In", "In", "In", "In", "In", "In"], "positions_angstrom": [[-10.752, -2.985, 5.674], [-9.327, 4.09, 5.674], [-12.839, -0.51, 5.656], [-5.622, -0.51, 5.656], [-8.921, -5.29, 5.663], [-7.496, 1.785, 5.663], [-5.354, 1.575, 5.519], [-6.779, -5.5, 5.519], [-5.172, 3.654, 5.948], [-6.596, -3.421, 5.948], [-3.223, 1.327, 5.938], [-10.44, 1.327, 5.938], [-8.438, -1.02, 5.875], [-7.014, 6.055, 5.875], [-8.677, -3.132, 5.5], [-7.253, 3.943, 5.5], [-12.303, -2.165, 6.831], [-5.086, -2.165, 6.831], [-5.487, 1.43, 7.822], [-6.912, -5.645, 7.822], [-8.816, -3.296, 7.852], [-7.391, 3.779, 7.852], [-10.763, -0.922, 7.803], [-3.546, -0.922, 7.803], [-8.65, -1.154, 7.96], [-1.434, -1.154, 7.96], [-1.248, 0.986, 8.215], [-8.465, 0.986, 8.215], [-5.119, 5.686, 8.199], [-6.543, -1.389, 8.199], [-3.157, 3.332, 8.212], [-4.582, -3.743, 8.212], [-12.25, -0.181, 9.187], [-5.033, -0.181, 9.187], [-8.388, -4.898, 9.187], [-6.963, 2.177, 9.187], [-8.814, -1.306, 10.134], [-1.582, -1.295, 10.133], [-3.546, 1.072, 10.164], [-10.771, 1.069, 10.154], [-5.5, 3.394, 10.188], [-6.915, -3.684, 10.171], [-3.382, 3.187, 10.415], [-4.803, -3.898, 10.408], [-11.778, -1.783, 10.524], [-4.556, -1.791, 10.509], [-9.888, -4.166, 10.57], [-8.47, 2.883, 10.574], [-6.527, 0.556, 10.522], [-13.755, 0.549, 10.523], [-8.155, -2.748, 13.646], [-6.784, 4.271, 13.657], [-10.242, -0.496, 11.475], [-3.021, -0.509, 11.479], [-3.541, 3.002, 12.558], [-10.764, 3.001, 12.56], [-5.482, 5.397, 12.66], [-6.904, -1.683, 12.518], [-1.55, 0.688, 12.501], [-8.749, 0.678, 12.484], [-6.63, 0.378, 12.682], [-13.858, 0.401, 12.656], [-6.417, 2.508, 12.787], [-7.865, -4.557, 12.75], [-4.56, 0.131, 12.846], [-11.796, 0.152, 12.823], [-9.877, -2.182, 12.789], [-8.448, 4.821, 12.716], [-3.1, 1.355, 13.632], [-10.298, 1.355, 13.593], [-12.056, -1.966, 12.688], [-4.836, -1.969, 12.703], [-16.94, 4.159, 15.622], [-12.177, 2.196, 15.383], [-15.879, 6.913, 15.376], [-19.15, 2.29, 15.306], [-15.255, 1.85, 15.258], [-13.238, -0.772, 15.649], [-22.065, 1.511, 15.483], [-19.598, -0.623, 15.811], [-16.301, -0.96, 15.257], [-13.562, 5.058, 15.799], [-18.273, -3.316, 15.495], [-13.35, 3.544, 18.369], [-10.583, 1.498, 18.059], [-13.405, 6.979, 18.409], [-16.184, 2.263, 18.185], [-13.477, 0.38, 18.416], [-16.277, 5.421, 18.407], [-19.03, 1.045, 18.328], [-16.291, -0.931, 18.294], [-19.252, 4.18, 18.207], [-19.157, -2.288, 18.404], [-16.41, -4.051, 18.181], [-14.596, 5.561, 21.079], [-11.704, 3.632, 21.079], [-14.605, 8.777, 21.079], [-17.48, 4.275, 21.079], [-14.588, 2.345, 21.079], [-11.696, 0.416, 21.079], [-20.363, 2.988, 21.079], [-17.471, 1.059, 21.079], [-14.579, -0.87, 21.079], [-20.354, -0.227, 21.079], [-17.462, -2.157, 21.079], [-15.46, 3.894, 23.778], [-12.569, 1.964, 23.778], [-15.469, 7.11, 23.778], [-18.344, 2.608, 23.778], [-15.452, 0.678, 23.778], [-18.352, 5.823, 23.778], [-21.227, 1.321, 23.778], [-18.335, -0.608, 23.778], [-15.443, -2.538, 23.778], [-12.577, 5.18, 23.778], [-18.327, -3.824, 23.778]]}, "work_of_adhesion_is_capped": "The calculated work to part is larger than the metal's own work of cohesion, so the work of adhesion is the latter. The work to part is the interface's, and a margin of under about 0.1 J/m² doesn't settle which would break first.", "notes_on_the_results": {"warnings": ["The first layer's atoms have moved sideways against one another by 0.8 Å in rms, so that layer has turned or rearranged under the rest of the film, and the results are for that structure. In PET-MAD this placing takes 0.82 J/m² to part, against a median of 0.80 for all 16.", "Relaxed from where they part, the two sides would give 1.28 J/m². The work to part is less, since a side lies lower when it's relaxed as it was first made."]}, "run_times": ["search of a film's placings with PET-MAD (116 atoms): 89 s on 16 vCPUs (AMD EPYC).", "r²SCAN+rVV10 relaxation of a slab, 5 runs (44 to 116 atoms): 30 to 359 s each on 16 vCPUs (AMD EPYC, Intel Xeon)."]}